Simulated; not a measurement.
{"formula": "C20H10F2N2O2", "space_group": "P-1", "property": "band gap", "method": {"name": "HSE06, without phonons or spin–orbit coupling, but for the values that name the coupling", "program": "dft", "known_error": ""}, "notes": ["HSE06's band edges were sought on its k-mesh, at points where the ground state's bands lie at or near their edges, and where its own levels pointed to a narrower gap. So a place that symmetry doesn't fix is usually taken from those bands, and is only rough.", "Coordinates of k are in the reciprocal axes of the conventional cell."], "values": {"band_gap_eV": 3.75, "gap_type": "indirect", "valence_top_at": "near k = (0.07, −0.19, 0.38)", "conduction_bottom_at": "zone-boundary point k = (0, 0.5, 0)", "least_direct_gap_eV": 3.82, "least_direct_gap_at": "near k = (0.02, 0.39, −0.29)", "band_gap_with_spin_orbit_eV": 3.75}, "structure": {"cell": {"a": 6.849, "b": 7.443, "c": 8.296, "alpha": 108.5, "beta": 93.32, "gamma": 111.17}, "sites": [["C", "2i", 0.0596, 0.1546, 0.4293], ["C", "2i", 0.1539, 0.9564, 0.5742], ["C", "2i", 0.2147, 0.1098, 0.5039], ["C", "2i", 0.2203, 0.8485, 0.0526], ["C", "2i", 0.2322, 0.9234, 0.9203], ["C", "2i", 0.2595, 0.5975, 0.1671], ["C", "2i", 0.262, 0.6718, 0.029], ["C", "2i", 0.2844, 0.8288, 0.7645], ["C", "2i", 0.3116, 0.5728, 0.873], ["C", "2i", 0.3233, 0.6523, 0.7423], ["H", "2i", 0.106, 0.2756, 0.3756], ["H", "2i", 0.1834, 0.9278, 0.1728], ["H", "2i", 0.3405, 0.4346, 0.8548], ["H", "2i", 0.3829, 0.1936, 0.5095], ["H", "2i", 0.3623, 0.5795, 0.6207], ["O", "2i", 0.316, 0.9148, 0.6409], ["N", "2i", 0.263, 0.5391, 0.2805], ["F", "2i", 0.2003, 0.0967, 0.9431]], "relaxed_in": "r²SCAN+rVV10", "starting_structure": "a measured one from the Crystallography Open Database"}, "ground_state": {"method": "r²SCAN+rVV10", "program": "dft", "energy_above_hull_meV_per_atom": 369, "band_gap_eV": 2.95, "magnetic_order": "none"}, "notes_on_the_results": {"notes": ["Spin–orbit coupling doesn't change the gap in r²SCAN on this structure, and so is taken not to change HSE06's.", "The remaining notes are on the crystal's structure and ground state.", "Its volume ends 7% smaller than in the measured structure from which it began. The calculation leaves out thermal and zero-point expansion."]}, "run_times": {"this_property": ["HSE06 single point with band energies (36 atoms, 36 k-points, bands at 10 k-points): 18 s on 32 vCPUs (AMD EPYC).", "r²SCAN single point, 2 runs (36 atoms): 6 s (36 k-points) and 13 s (120 k-points) on 16 vCPUs (AMD EPYC).", "r²SCAN single point with band energies, 3 runs (36 atoms, 36 k-points): from 14 s (bands at 125 k-points) to 16 s (bands at 106 k-points) on 16 vCPUs (AMD EPYC), summing to 44 s.", "r²SCAN+SOC single point with band energies (36 atoms, 36 k-points, with a search for the band edges over many further k-points): 32 s on 16 vCPUs (AMD EPYC).", "Together these used 35 vCPU-minutes.", "Of these, the runs added for a study of the band edges with spin–orbit coupling (methods run: r²SCAN, r²SCAN+SOC) used 25 vCPU-minutes.", "A calculation may also rest on runs that weren't added for it."]}}